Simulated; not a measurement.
{"formula": "K2NaInSb2", "space_group": "Cmce", "property": "band gap", "method": {"name": "HSE06, without phonons or spin–orbit coupling, but for the values that name the coupling", "program": "dft", "known_error": "In our tests on 150 semiconductors to which it gave 1 to 4 eV, HSE06 missed the measured gap by 0.3 eV on average, and was up to about 1 eV too narrow in ionic ones."}, "notes": ["The change that spin–orbit coupling makes to the gap is from HSE06 made self-consistent with it.", "HSE06's band edges weren't searched for again with the coupling, so its gap with that may really be narrower.", "In our tests on 16 gaps under 4 eV, HSE06 with the coupling was 0.2 eV narrower than measured on average, and it can be 1 eV narrower in an ionic crystal."], "caution": "The crystal's structure or ground state is in some doubt; see the notes after the results.", "values": {"band_gap_eV": 1.27, "gap_type": "direct", "valence_top_at": "Γ", "conduction_bottom_at": "Γ", "least_direct_gap_eV": 1.27, "band_gap_with_spin_orbit_eV": 1.09, "least_direct_gap_with_spin_orbit_eV": 1.09}, "structure": {"cell": {"a": 13.997, "b": 16.33, "c": 6.987}, "sites": [["K", "8e", 0.25, 0.1728, 0.25], ["K", "8f", 0, 0.173, 0.7201], ["Na", "8d", 0.3815, 0, 0], ["In", "8d", 0.1326, 0, 0], ["Sb", "8e", 0.25, 0.3941, 0.25], ["Sb", "8f", 0, 0.1058, 0.2059]], "relaxed_in": "r²SCAN+rVV10", "starting_structure": "a calculated one from the Materials Project"}, "ground_state": {"method": "r²SCAN+rVV10", "program": "dft", "energy_above_hull_meV_per_atom": 0, "band_gap_eV": 1.08, "band_gap_with_spin_orbit_eV": 0.93, "magnetic_order": "none"}, "notes_on_the_results": {"notes": ["The remaining notes are on the crystal's structure and ground state.", "The ground state's band edges weren't searched for again with spin–orbit coupling, so its gap with that may be too wide."]}, "run_times": {"this_property": ["HSE06 single point with band energies (24 atoms, 12 k-points, bands at 6 k-points): 32 s on 32 vCPUs (AMD EPYC).", "HSE06 single point (24 atoms, 9 k-points): 25 s on 32 vCPUs (Intel Xeon).", "HSE06+SOC single point (24 atoms, 9 k-points): 1.8 min on 32 vCPUs (AMD EPYC).", "Together these used 89 vCPU-minutes."]}}